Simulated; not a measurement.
{"formula": "Sm4GaSbS9", "space_group": "Aea2", "property": "relaxed structure and ground state", "method": {"name": "OFR2", "program": "VASP 6.6.1", "in_general": "The crystal is relaxed with density functional theory in VASP, a plane-wave PAW code, using OFR2, a meta-GGA functional that takes the density's Laplacian in place of the orbitals' kinetic energy, with spin. DFT starts from a learned potential's guess (PET-MAD or PET-OMat) where that lies near the starting structure, and from the starting structure too where the guess goes far. A few collinear magnetic orders are tried wherever a moment survives, and the relaxation keeps the starting symmetry unless such an order lowers it. All this is at 0 K, for perfectly ordered crystals, without zero-point energy, spin–orbit coupling, a Hubbard U or long-range dispersion forces. VASP gives the energies, forces and stresses, and our own optimiser moves the atoms and the cell, with the stress corrected for the finite cutoff. In our tests 14 of 17 magnets with up to four atoms gave a result, for 4 to 38 core-hours each, and most larger ones hadn't after three hours on 16 CPUs. Its stress missed its energy's slope by enough to move the volumes of elemental H, Mn and Fe by 4 to 5%, and its forces on Zr were noisy by up to 0.08 eV/Å. Two elements that it doesn't take here converged in it to energies that seem too low by over 0.1 eV per atom, and a compound could do the same.", "caveats": ["Sm's empty 4f level may really lie below the conduction band, and narrow the gap.", "Holding 4f in the core can leave false steps in formation energy against La and Lu, which keep it in the valence. We haven't measured them in OFR2. A frozen 4f shell overstates the lanthanides' contraction. In our r²SCAN tests against measured cells, insulators' volumes were typically 2% too large with Pr or Nd and 1 to 2% too small with Dy to Tm, against 0.5% too large with Y, La or Lu.", "In our tests this functional took one or more elements, which it isn't run on, to energies that seem too low by over 0.1 eV per atom. A compound could do the same.", "Our PAW files hold the 4f electrons of Sm in the core, as those of a trivalent ion, so its 4f moments and levels are left out unless a method treats that shell by name."]}, "notes": ["Sm is calculated as trivalent, with its 4f electrons held in the core, so their moment and levels are left out."], "structure": {"cell": {"a": 13.59, "b": 13.92, "c": 14.193}, "sites": [["Sm", "8b", 0.1012, 0.1733, 0], ["Sm", "8b", 0.1038, 0.1103, 0.4493], ["Sm", "8b", 0.1821, 0.1669, 0.7181], ["Sm", "8b", 0.1847, 0.3913, 0.4909], ["Ga", "8b", 0.0921, 0.3955, 0.2278], ["Sb", "8b", 0.1134, 0.4197, 0.7627], ["S", "4a", 0, 0, 0.0064], ["S", "4a", 0, 0, 0.6362], ["S", "8b", 0.0071, 0.1953, 0.8216], ["S", "8b", 0.0677, 0.2528, 0.5763], ["S", "8b", 0.0807, 0.0934, 0.2517], ["S", "8b", 0.1006, 0.4082, 0.9355], ["S", "8b", 0.19, 0.3029, 0.1326], ["S", "8b", 0.1989, 0.488, 0.3148], ["S", "8b", 0.2446, 0.2344, 0.3847], ["S", "8b", 0.248, 0.0579, 0.071]], "relaxed_in": "OFR2", "starting_structure": "a measured one from the Crystallography Open Database", "before_relaxation": {"space_group": "Aea2", "cell": {"a": 13.64, "b": 13.983, "c": 14.166}, "sites": [["Sm", "8b", 0.101, 0.1722, 0], ["Sm", "8b", 0.1038, 0.1119, 0.4441], ["Sm", "8b", 0.1811, 0.1655, 0.7157], ["Sm", "8b", 0.1855, 0.391, 0.4881], ["Ga", "8b", 0.0925, 0.395, 0.2263], ["Sb", "8b", 0.1131, 0.421, 0.7585], ["S", "4a", 0, 0, 0.0058], ["S", "4a", 0, 0, 0.6374], ["S", "8b", 0.0054, 0.195, 0.8206], ["S", "8b", 0.068, 0.2527, 0.5737], ["S", "8b", 0.0819, 0.0933, 0.2454], ["S", "8b", 0.0998, 0.4109, 0.9306], ["S", "8b", 0.1901, 0.3033, 0.1315], ["S", "8b", 0.1982, 0.4878, 0.3125], ["S", "8b", 0.2464, 0.2344, 0.3826], ["S", "8b", 0.2498, 0.0571, 0.0682]]}}, "values": {"volume_Å3_per_atom": 22.37, "density_g_per_cm3": 5.35, "formation_energy_eV_per_atom": -1.69, "band_gap_eV": 2.28, "least_direct_gap_eV": 2.32, "magnetic_order_without_4f_moments": "none"}, "measured": ["Measured at an unlisted temperature: a = 13.640 Å, b = 13.983 Å and c = 14.166 Å (Chen et al., Journal of the American Chemical Society, 2011; COD 4105840). The relaxed volume is 0.6% smaller. In the measured cell, the relaxed fractional coordinates put every atom within 0.06 Å of its measured place."], "notes_on_the_results": {"notes": ["Relaxed Sm₄GaSbS₉: space group Aea2, 60 atoms in the primitive cell, 22.37 Å³ per atom, 5.35 g/cm³", "Neighbours: Sm1 has 7 S (6 at 2.74 to 2.87 and 1 at 3.39 Å) [1 more S at 3.75 Å]. Sm2 and Sm3 have 8 S (6 at 2.73 to 2.85 and 2 at 3.37 to 3.59 Å) [more S from 3.71 Å]. Sm4 has 8 S (7 at 2.72 to 3.03 and 1 at 3.74 Å). Ga has 4 S at 2.28 to 2.32 Å [GaS₄ tetrahedron, angles 105 to 112°]. Sb has 4 S (2 at 2.46, 1 at 2.65 and 1 at 2.82 Å) [SbS₄, all to one side, with angles of 80 to 160°]. S1 has 4 Sm (2 at 2.78 and 2 at 2.94 Å). S2 has 2 Ga at 2.32 Å (112° apart) and 4 Sm (2 at 3.37 and 2 at 3.59 Å). S3 has 1 Ga at 2.28 Å and 4 Sm (2 at 2.82 to 2.85 and 2 at 3.59 to 3.74 Å). S4, S9 and S10 have 4 Sm at 2.72 to 2.81 Å. S5 has 2 Sb at 2.46 and 2.65 Å and 2 Sm at 2.83 and 3.42 Å. S6 has 1 Sb at 2.46 Å and 4 Sm (3 at 2.80 to 3.03 and 1 at 3.39 Å). S7 has 1 Ga at 2.29 Å and 3 Sm (1 at 2.84, 1 at 2.87 and 1 at 2.91 Å). S8 has 1 Ga at 2.30 Å, 1 Sb at 2.82 Å and 2 Sm at 2.85 Å. The shortest Sm–Sb distance is 3.70 Å, Sb–Sb 3.81 Å, Sm–Ga 3.83 Å, Ga–Ga 3.84 Å and Sm–Sm 3.99 Å.", "Formation energy: −1.690 eV per atom, from rhombohedral Sm (space group R-3m), α-Ga (space group Cmce), rhombohedral Sb (space group R-3m) and orthorhombic S₈ (space group Fddd).", "Holding 4f in the core can leave false steps in formation energy against La and Lu, which keep it in the valence. We haven't measured them in OFR2. A frozen 4f shell overstates the lanthanides' contraction. In our r²SCAN tests against measured cells, insulators' volumes were typically 2% too large with Pr or Nd and 1 to 2% too small with Dy to Tm, against 0.5% too large with Y, La or Lu. Sm's empty 4f level may really lie below the conduction band, and narrow the gap.", "Magnetism: no moments survive from a start with parallel spins. Sm's 4f moment is left out, since its 4f electrons are held in the core.", "Band gap (OFR2): 2.28 eV, indirect, from a point near k = (0.33, 0, 0) to the zone-boundary point k = (0, 0, 1). The least direct gap is 2.32 eV, at a point near k = (0.25, 0, 0.11). Here k is in the reciprocal axes of the conventional cell."]}, "run_times": {"this_calculation": ["The learned potential PET-OMat, first guess at the structure, which DFT may not use (60 atoms): 10 s on 4 vCPUs (AMD EPYC).", "VASP, OFR2 single point, 2 runs (60 atoms): 13 min (4 k-points, spin-polarised, light settings) and 28 min (3×3×3 k-mesh) on 16 vCPUs (AMD EPYC).", "The learned potential PET-OMat, finite-difference Hessian to precondition DFT's relaxation (60 atoms): 18 s on 4 vCPUs (AMD EPYC).", "VASP, OFR2 relaxation (60 atoms, 4 k-points, 4 steps): 27 min on 32 vCPUs (AMD EPYC).", "VASP, OFR2 single point with band energies (60 atoms, 8 k-points, bands at 83 k-points): 69 min on 32 vCPUs (AMD EPYC).", "Together these used 62 vCPU-hours."]}}